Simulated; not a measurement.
{"formula": "LaNiAlN", "space_group": "P4/nmm", "property": "optical response and colour of a metal", "method": {"name": "r²SCAN", "program": "dft", "known_error": "In our tests on 21 metals, its reflectance near 633 nm missed the measured one by 4 percentage points in the median, but by 19 to 28 in copper, TiN and AuAl₂, and in an earlier test by 38 in VN."}, "notes": ["The spectrum is that of independent particles, without local fields or spin–orbit coupling. The free electrons' damping isn't calculated, but taken as 0.1 eV. The transitions between bands are smeared by 0.1 eV, and their lifetimes, which would smooth peaks and dips, are left out.", "A reflectance is a flat surface's at normal incidence, and the colour is that of its mirror reflection in daylight. They and ε are means over polarisations. The film is free-standing and has that mean ε, and the sunlight is AM1.5G. The sphere is far smaller than the wavelength, and a value for a range is a mean over photon energy. The dip is the lowest clear local minimum from 390 to 750 nm, and its place is only rough.", "r²SCAN misplaces the f levels of La, so the transitions from or to them are unreliable.", "The lowest plasmon is taken as the first energy at which ε₁ rises through zero with an ε₂ under 2, or under 5 if that zero is sharp. The strongest peak of energy loss can lie far higher. Over 8 eV ε₁ often grazes zero, so the plasmon can be many eV wide, and another zero could have counted. Its energy hasn't been tested against measurement."], "structure": {"origin_choice": 2, "cell": {"a": 3.809, "c": 8.886}, "sites": [["La", "2c", 0.25, 0.25, 0.3536], ["Ni", "2a", 0.75, 0.25, 0], ["Al", "2c", 0.25, 0.25, 0.843], ["N", "2c", 0.25, 0.25, 0.6306]], "relaxed_in": "r²SCAN", "starting_structure": "a calculated one from the Alexandria database"}, "values": {"unscreened_plasma_energy_of_free_electrons_eV": 4.08, "least_unscreened_plasma_energy_over_polarisations_eV": 3.88, "polarisation_of_plasmon_and_onset": "none, as they are those of the mean ε", "lowest_plasmon_eV": 11.36, "interband_onset_eV": null, "reflectance_percent": {"450 nm": 34, "550 nm": 32, "633 nm": 31, "650 nm": 31}, "permittivity_at_633_nm": {"ε1": 4.3, "ε2": 6.9}, "dip_in_reflectance": {"wavelength_nm": 630, "reflectance_percent": 31}, "interband_ε2": {"0.5 eV": 12, "0.75 eV": 17, "1 eV": 13, "1.25 eV": 8.0, "1.5 eV": 6.5, "2 eV": 6.9, "3 eV": 8.4, "5 eV": 6.5}, "colour_CIELAB": {"L*": 63, "a*": 0, "b*": -2, "C*": 2}, "sunlight_absorbed_by_an_opaque_piece_percent": 56, "daylight_through_a_10_nm_film_percent": 46, "width_of_hyperbolic_range_eV": 0.0, "absorption_of_a_small_sphere_in_water_um2_per_um3": {"400 to 700 nm": 19, "700 to 1350 nm": 14}, "mean_interband_ε2_from_800_to_2500_nm": 11}, "ground_state": {"method": "r²SCAN", "program": "dft", "energy_above_hull_meV_per_atom": 108, "magnetic_order": "none"}, "notes_on_the_results": {"notes": ["The free electrons' plasma energy is 4.08 eV (4.2 across c and 3.9 along c). The mean ε₁ first rises through zero at 1.56 eV, but with an ε₂ of 6.6 that is too damped to count as a plasmon. The lowest zero that is sharp, or has little loss, is the plasmon at 11.36 eV.", "Up to 8 eV, the mean ε₂ of the transitions between bands has local peaks of 8.6 at 2.8 eV and 7.6 at 6.1 eV. It is already over 1 at 0.3 eV, the lowest energy that is looked at, so no onset is given. A clear window, in which it stays under 1 just above the plasmon, is looked for only where the plasmon lies under 5 eV.", "At 633 nm, depending on the polarisation, it reflects 29% across c and 35% along c, a contrast of 6 points.", "Between 0.5 and 5 eV, a small sphere of it in water absorbs with its most prominent peak at 1.76 eV, where its cross-section for each volume is 18 μm² per μm³ and ε is −0.34 + 6.4i for the polarisation that absorbs most. By 5 eV that cross-section has risen further, to 39. The sphere's plasmon needs ε₁ near −3.5 and a small ε₂.", "From 6.11 eV to 6.82 eV, ε₁ is negative for one polarisation and positive for another, and that is the widest of several such stretches. But to count as hyperbolic it has to be larger in size than ε₂ in both, and no such range is 0.05 eV wide. Within that stretch it comes nearest at 6.48 eV, where ε is 0.94 + 6.4i across c and −1.7 + 5.1i along c."]}, "run_times": {"this_property": ["r²SCAN single point with independent-particle optics (8 atoms, 486 k-points, 112 bands, k·p interpolation between the k-points): 69 s on 4 vCPUs (Intel Xeon)."]}}